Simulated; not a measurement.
{"formula": "Zr5Sn3", "space_group": "P6_3/mcm", "property": "a structure, formation energy and energy above competing phases from up to four learned potentials", "method": {"name": "a look by learned potentials, starting from the crystal as relaxed in r²SCAN", "program": "UPET 0.3.1; MACE 0.3.16; ASE 3.30", "run_in": "the learned potential PET-MAD", "as_run": ["Learned potentials relaxed the crystal again, with its symmetry kept, so the structure and all values here come from their relaxations and not from DFT's. They give no moments and no gap. This is PET-MAD's structure."], "in_general": "Up to four learned potentials, and not DFT, relax the crystal, its elements and its likeliest competing phases: PET-MAD 1.6 and PET-OMATPES, which learned r²SCAN, and PET-OMat and MACE-MPA-0, which learned PBE. The first that suits it gives the values. None has dispersion or tells magnetic orders apart. For nine in ten dense, nonmagnetic crystals, volume was within 1% of r²SCAN's, and energy above competing phases within 25 meV per atom. ASE relaxes each structure, and our own scripts compare their energies. A gas is taken as a solid, with a fixed correction to r²SCAN's gas in the potentials that learned that functional."}, "notes": ["potential | learned from | space group | volume (Å³ per atom) | formation energy (eV per atom) | height above the lowest mixture (meV per atom)", "Fixed settings of the potentials' relaxations of a crystal and its competing phases, unless a run says otherwise: BFGS moves the atoms and the cell together, in steps of up to 0.15 Å, until the forces are under 0.003 eV/Å or ten energies in a row lie within 0.04 meV per atom. It stops after 300 steps, or fewer in a cell of over 20 atoms, and has then settled only if its energy moved by under 2 meV per atom in the last fifth of those steps."], "values": {"volume_in_a_learned_potential_at_its_own_relaxed_structure_in_Å³_per_atom": 22.77, "formation_energy_in_a_learned_potential_at_its_own_relaxed_structures_in_eV_per_atom": -0.635, "energy_above_competing_phases_in_a_learned_potential_at_its_own_relaxed_structures_in_meV_per_atom": -18}, "structure": {"cell": {"a": 8.521, "c": 5.795}, "sites": [["Zr", "4d", "1/3", "2/3", 0], ["Zr", "6g", 0.2484, 0, 0.25], ["Sn", "6g", 0.6089, 0, 0.25]], "relaxed_in": "r²SCAN", "starting_structure": "a calculated one from the Materials Project"}, "notes_on_the_results": {"notes": ["Learned potentials relaxed the crystal again, with its symmetry kept, so the structure and all values here come from their relaxations and not from DFT's. They give no moments and no gap. This is PET-MAD's structure.", "Relaxed Zr₅Sn₃: space group P6_3/mcm, 16 atoms in the primitive cell, 22.77 Å³ per atom, 7.40 g/cm³", "{\"group\": \"P6_3/mcm\", \"cell\": {\"a\": 8.5, \"c\": 5.824}, \"sites\": [[\"Zr\", \"4d\", \"1/3\", \"2/3\", 0], [\"Zr\", \"6g\", 0.249, 0, 0.25], [\"Sn\", \"6g\", 0.609, 0, 0.25]]}", "Neighbours: Zr1 has 8 Zr (2 at 2.91 and 6 at 3.56 Å) and 6 Sn at 3.00 Å. Zr2 has 5 Sn (2 at 2.91, 1 at 3.06 and 2 at 3.15 Å) and 10 Zr (4 at 3.56, 4 at 3.60 and 2 at 3.67 Å). Sn has 9 Zr at 2.91 to 3.15 Å and 2 Sn at 3.45 Å.", "PET-MAD | r²SCAN | P6_3/mcm | 22.77 | −0.635 | −18", "PET-OMATPES | r²SCAN | P6_3/mcm | 22.81 | −0.633 | −27", "PET-OMat | PBE | P6_3/mcm | 22.88 | −0.574 | −21", "MACE-MPA-0 | PBE | P6_3/mcm | 23.11 | −0.570 | −20", "Each potential's energies are on its own scale. It relaxed the elements too, and the listed phases that were likeliest to compete: 11 compounds of other formulas. In PET-MAD the energy above these competing phases is −18 meV per atom, which is the height above the mixture.", "In PET-MAD, the lowest mixture is 87% Zr₂₀Sn₁₃ (from the Materials Project, space group P2/m) and 13% Zr₃Sn (structure by analogy, space group Pm-3m), by atoms. In PET-OMATPES, PET-OMat and MACE-MPA-0, it is 87% Zr₂₀Sn₁₃ (from the Materials Project, space group P2/m) and 13% Zr₃Sn (from the Materials Project, space group Pm-3n), by atoms.", "Relaxing the crystal took 7 steps in PET-MAD, 9 steps in PET-OMATPES (from PET-MAD's result), 9 steps in PET-OMat and 11 steps in MACE-MPA-0."]}, "run_times": {"this_calculation": ["The learned potentials MACE-MPA-0, PET-MAD, PET-OMat and PET-OMATPES, relaxation in each, 16 runs: from 16 s (16 atoms) to 31 s (6 atoms) on 4 vCPUs, summing to 6.5 min."]}}